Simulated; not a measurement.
{"fragment": "CH3C(CH2)(O)C(CH)CH2", "formula": "C6H8O", "face": "Ru(10-11)", "about": "Part of a network of reactions for the thermal atomic layer deposition of Ru on itself. The slab was cut from the crystal at rev-vdW-DF2's lattice (a = 2.711, c = 4.276 Å), and is 6.5 Å thick, with its lowest 50% of atoms held. In rev-vdW-DF2 its surface energy is 10% above that of the lowest face that was tried, (0001). In rev-vdW-DF2's tests of this slab with Cl, CO and an adatom, a finer k-mesh than the energies' moved an energy of adsorption by up to 0.02 eV (1.0%), a wider cell (where the site was the same) by 0.008 eV (0.4%), and more held layers by 0.09 eV (4.8%), where the percentages are of those energies' mean size.", "method": "Plane-wave PAW DFT. rev-vdW-DF2 made the structures and vibrations, from starts that learned potentials proposed, and r²SCAN+rVV10, optB88-vdW and RPBE are single points on those structures. optB88-vdW is close kin to rev-vdW-DF2, so their agreement shows little, and RPBE has no dispersion, so it binds large fragments too weakly. A star marks what is adsorbed. Each fragment is alone in its cell on a clean face, where a film that grows is crowded and rough. Energies are electronic, with no zero-point energy unless they say so. The slab is Ru56, with its lowest 28 atoms held, in a cell of 0.93 nm² by 25 Å, with a dipole correction. Its k-mesh is 2×2 shifted for structures and 3×3 for energies, which are extrapolated from a Gaussian smearing of 0.2 eV. Each energy had a search for lower electronic states. rev-vdW-DF2's also tested for a magnet, and the other methods have spin only where it found one. Free molecules and solids were relaxed in rev-vdW-DF2 too, in cells and meshes of their own, and each method has one cutoff for them and the slab. Atoms count as bonded within 1.22 times the sum of their covalent radii plus 0.1 Å, and hollows of different stacking aren't told apart. Wavenumbers are with the slab held still, so by the reduced mass the stretch of a bond to one of its atoms is too low, by up to about half where that atom is much the lighter.", "search": "The learned potential PET-MAD relaxed 112 starts, which were made by docking it at random sites. It then tried 96 changes to the lowest. Another learned potential relaxed 144 more starts. DFT relaxed 5 of the proposed structures.", "known_errors": ["Against 9 binding energies of H, O and small molecules on Ru, Rh and Ir, derived from measurements, the mean absolute error was 0.33 eV (29% of the mean size) in rev-vdW-DF2, 0.49 (43%) in r²SCAN+rVV10, 0.33 (29%) in optB88-vdW and 0.29 (25%) in RPBE. In rev-vdW-DF2, all of them were too strong. RPBE's error is mostly that of NH₃ and two alkanes, which it binds too weakly or not at all. In rev-vdW-DF2, 7 differences between them of over 0.2 eV (0.61 on average) were 25% off, and 100% had the right sign. So rev-vdW-DF2 missed our pass mark (0.2 eV and 25%, with differences under 50% off and 85% right in sign). Trends between faces are barely tested. No measured case had a halogen, a precursor or a large ligand, or was on Mo or a compound.", "A random 75 early fragments were searched again, about three times as hard and from another seed. In rev-vdW-DF2 that found a state over 0.1 eV lower (3% of a mean formation energy) in 6 of them, by at most 0.8 eV. The larger ones among them had had about 50 to 65 starts on PET-MAD, where later ones have 112."], "first_starts_that_became_something_else_on_PET-MAD": {"CH3C(CH2)O* + CH2CCH*": 9, "CH3C(O)C(CH)CH2* + CH2*": 8, "CH3C(CH2)C(CH)CH2* + O*": 3, "CH3C(O)CH2C(CH)CH2*": 3, "others": 10}, "formation_energy_eV": {"reaction": "6 CH4(g) + H2O(g) → CH3C(CH2)(O)C(CH)CH2* + 9 H2(g)", "rev-vdW-DF2": 4.08, "r²SCAN+rVV10": 4.47, "optB88-vdW": 4.17, "RPBE": 6.89, "range": "2.81 eV, 57% of their mean size (0.39 eV without RPBE)", "signs": "agree"}, "in_rev-vdW-DF2": {"bonded": "C to 3 Ru; C to 1 Ru (×3); O to 2 Ru", "bonds_to_the_slab_Å": {"C1–Ru(s)": [2.03, 2.2, 2.28], "C3–Ru(s)": [2.09], "C4–Ru(s)": [2.24], "C8–Ru(s)": [2.13], "O15–Ru(s)": [2.04, 2.1]}, "own_bonds_Å": {"C1–C3": 1.48, "C3–C4": 1.43, "C3–C7": 1.53, "C7–C8": 1.54, "C7–C11": 1.53, "C7–O15": 1.46}, "bader_charge_e": -1.17, "bader_charges_e": {"C1": -0.41, "C3": -0.09, "C4": -0.14, "C7": 0.47, "C8": -0.22, "C11": 0.03, "O15": -0.94}, "work_function_eV": {"clean": 5.2, "with_it": 4.36}, "d_band_centre_of_the_bonded_atoms_when_clean_eV": -1.38, "largest_move_of_a_slab_atom_Å": 0.2, "wavenumbers_cm-1": "118 152 188 218 239 276 307 324 340 385 441 491 505 548 568 576 595 657 704 740 821 876 883 937 977 1009 1020 1094 1109 1140 1230 1284 1320 1343 1425 1431 1436 2623 2792 2937 2941 3016 3016 3020 3096", "poses_and_their_eV_above_it_on_the_structures_mesh": [["C to 3 Ru; C to 1 Ru (×3); O to 2 Ru", 0.0], ["C to 2 Ru (×3); C to 1 Ru; O to 2 Ru", 0.17], ["C to 2 Ru; C to 1 Ru (×3); O to 2 Ru", 0.25], ["C to 2 Ru (×2); C to 1 Ru (×2); O to 2 Ru", 0.38], ["C to 2 Ru (×2); C to 1 Ru (×2); O to 1 Ru", 0.42]], "structure_Å": "C1 0.00 0.00 1.52; H2 -0.97 0.03 2.07; C3 1.14 0.77 2.06; C4 0.94 2.16 2.30; H5 -0.03 2.51 2.65; H6 1.80 2.77 2.60; C7 2.46 0.03 2.26; C8 3.67 0.86 1.76; H9 4.60 0.27 2.02; H10 3.77 1.79 2.33; C11 2.61 -0.40 3.72; H12 3.53 -1.00 3.84; H13 2.67 0.49 4.38; H14 1.75 -1.01 4.03; O15 2.37 -1.20 1.48; Ru(s) -1.44 0.10 -0.24; Ru(s) 0.72 -1.35 0.19; Ru(s) 0.76 1.54 0.15; Ru(s) 3.40 1.40 -0.29; Ru(s) 3.35 -1.31 -0.31"}, "run_times": ["a search for a fragment's poses with the learned potential PET-MAD (71 atoms): 582 s on 16 vCPUs (AMD EPYC).", "relaxations with a learned potential, and not DFT (71 atoms): 18 s on one shared H100.", "rev-vdW-DF2 relaxation of a slab, 6 runs (56 to 71 atoms): 27 to 259 s each on 16 vCPUs (AMD EPYC, Intel Xeon).", "rev-vdW-DF2 single point on a slab, with a search for lower electronic states, 3 runs (56 to 71 atoms): 19 to 888 s each on 16 vCPUs (AMD EPYC, Intel Xeon).", "r²SCAN+rVV10 single point on a slab, with a search for lower electronic states, 2 runs (56 to 71 atoms): 107 to 148 s each on 16 vCPUs (AMD EPYC).", "optB88-vdW single point on a slab, with a search for lower electronic states, 2 runs (56 to 71 atoms): 36 to 68 s each on 16 vCPUs (AMD EPYC, Intel Xeon).", "RPBE single point on a slab, with a search for lower electronic states, 2 runs (56 to 71 atoms): 29 to 36 s each on 16 vCPUs (AMD EPYC).", "rev-vdW-DF2 force constants of an adsorbate by finite differences in the DFT code, 3 runs (71 atoms): 358 to 691 s each on 16 vCPUs (AMD EPYC, Intel Xeon)."]}